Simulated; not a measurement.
{"material": "amorphous Si₄₂C₄₁H₁₇ at 1.916 g/cm³", "nominal_atomic_percent": {"C": 41.0, "H": 17.0, "Si": 42.0}, "how_its_cells_were_made": "Learned potentials (NEPs) cooled 6 melts of about 117 atoms (starting temperature 3200 to 3600 K) at 7 to 120 K/ps, at the stated density. Of several coolings of each, the amorphous one of lowest energy was annealed by the learned potential PET-MAD. The amorphous ones were 6 from the NEP fitted to PBEsol. VASP, in r²SCAN+rVV10 without spin, then relaxed each glass's atoms at 0 K. Springs hindered gas molecules from forming while it was hot. The density is an input. So fast a quench leaves far more dangling bonds than a real film has, and the composition may really crystallise or unmix.", "cell": "Number 6 of 6. One cell's values scatter about the glass's.", "atoms_in_the_cell": {"C": 48, "H": 20, "Si": 49}, "structure": {"method": "A learned potential's quench, last relaxed in r²SCAN+rVV10 by our DFT code.", "cubic_cell_side_angstrom": 11.958, "positions_angstrom": {"C": [[10.62, 7.71, 1.09], [6.75, 4.34, 2.2], [5.75, 0.34, 11.34], [3.26, 1.15, 5.81], [4.94, 5.14, 8.89], [6.8, 3.41, 10.98], [1.34, 0.19, 7.98], [2.22, 8.38, 4.66], [4.31, 1.56, 1.91], [0.61, 4.91, 3.35], [1.76, 1.96, 3.46], [8.57, 10.79, 0.59], [8.03, 0.19, 9.91], [8.85, 5.13, 0.52], [3.49, 7.75, 10.46], [1.77, 6.82, 0.87], [2.65, 4.92, 10.35], [1.12, 9.61, 2.04], [0.55, 2.56, 10.03], [1.59, 9.06, 8.02], [6.77, 11.62, 7.01], [2.75, 3.24, 7.92], [9.88, 2.48, 10.81], [2.97, 6.79, 7.55], [11.7, 2.5, 1.33], [5.15, 6.13, 11.91], [3.15, 1.49, 9.99], [10.45, 1.35, 3.76], [7.37, 1.33, 1.93], [6.01, 2.31, 8.56], [2.4, 4.18, 1.42], [6.03, 10.83, 2.07], [0.19, 1.85, 6.13], [4.12, 10.77, 9.18], [3.29, 11.16, 3.29], [3.27, 10.58, 11.81], [3.55, 10.26, 6.48], [7.39, 7.78, 1.21], [4.38, 1.02, 6.84], [7.2, 1.69, 5.05], [4.08, 8.45, 1.84], [4.7, 2.44, 3.13], [9.83, 0.41, 6.76], [0.79, 11.27, 4.98], [8.3, 11.18, 4.12], [5.99, 9.25, 11.33], [8.54, 1.84, 1.04], [11.76, 4.86, 11.8]], "H": [[3.25, 3.83, 5.04], [0.58, 10.51, 1.73], [9.65, 3.21, 6.35], [0.77, 4.84, 4.43], [4.6, 7.01, 4.27], [9.02, 8.55, 11.01], [0.5, 9.11, 8.02], [0.56, 8.9, 11.47], [10.67, 4.42, 9.04], [1.84, 0.37, 1.22], [8.9, 10.17, 8.21], [2.24, 10.53, 11.43], [11.57, 5.32, 3.19], [5.16, 9.39, 4.2], [7.37, 6.88, 10.38], [0.92, 6.95, 9.57], [10.5, 7.56, 2.18], [8.73, 10.21, 4.37], [0.9, 11.82, 10.72], [7.66, 4.58, 8.53]], "Si": [[0.52, 8.25, 0.85], [8.44, 11.57, 7.98], [4.03, 3.37, 1.51], [6.53, 7.44, 11.47], [7.62, 5.89, 1.6], [7.07, 10.89, 11.16], [4.14, 2.02, 8.41], [2.05, 5.79, 2.46], [10.22, 1.88, 2.08], [6.42, 4.04, 9.17], [1.02, 3.31, 2.38], [3.3, 5.04, 8.08], [2.69, 0.75, 2.38], [3.42, 7.48, 3.49], [9.01, 8.81, 0.53], [1.86, 1.82, 6.93], [2.52, 10.65, 8.08], [6.63, 1.57, 10.21], [4.27, 9.44, 10.55], [6.24, 1.5, 6.81], [4.19, 5.97, 10.33], [4.02, 0.01, 10.7], [3.31, 2.45, 4.45], [10.82, 2.94, 9.21], [5.74, 0.59, 1.19], [10.52, 2.18, 6.99], [7.81, 11.42, 2.28], [1.33, 0.88, 9.72], [6.76, 11.73, 5.07], [11.89, 0.0, 6.63], [8.52, 3.38, 11.81], [5.1, 10.79, 3.68], [2.74, 11.38, 5.17], [9.11, 0.75, 11.44], [2.99, 10.0, 1.69], [10.45, 5.91, 0.4], [1.61, 5.21, 11.89], [3.54, 7.32, 0.43], [0.26, 1.19, 4.37], [5.82, 4.32, 0.44], [2.27, 3.23, 9.77], [9.13, 0.74, 4.92], [5.84, 9.11, 1.34], [6.63, 2.54, 3.27], [4.91, 11.19, 7.43], [1.24, 9.69, 3.94], [2.16, 7.61, 9.08], [11.52, 3.03, 11.59], [2.64, 8.43, 6.5]]}}, "density": {"method": "It's an input.", "g_per_cm3": 1.92}, "pressure": {"method": "The static pressure at that density, in r²SCAN+rVV10 by our DFT code.", "known_error": "It was within 1.5 GPa of VASP's in 19 films. It depends on the quench, and isn't a prediction of a deposited film's stress.", "gpa": -6.8}, "thermal_conductivity": {"method": "Calculated by the harmonic theory of Allen and Feldman, in r²SCAN+rVV10 without spin, by our plane-wave PAW DFT code. That relaxed the cell's atoms again at its volume, to 0.003 eV/Å, and found its force constants by perturbation theory, at 500 eV and the k-point (¼, ¼, ¼). They were interpolated to 4×4×4 wavevectors. The long-ranged forces of the Born charges are left out in this cell, where the filled and empty levels at that k-point, which may be a defect's, lie within 0.5 eV, and the levels there are smeared by 0.05 eV. A mode's diffusivity sums its couplings to the others by the heat flux, and we gave that sum's delta function a Gaussian's standard deviation of 1.6 meV, which is four spacings of the lower half of the modes. The modes have Bose–Einstein statistics, and the structure is frozen at every temperature. Anharmonicity, the long free paths of sound waves, any electrons' heat and a film's interfaces are left out.", "known_error": "It failed its check, and can read far too low. For 17 films of silicon nitride, silicon and carbon at room temperature, it gave a median 0.7 of the measured value, and 0.4 to 1.0 for eight in ten. It told them apart no better than one constant does. Hydrogenated silicon came out at a third of the measured value, and a bulk diamond-like carbon at under a tenth. Three carbon films read 0.8 to 1.5 at room temperature, and 0.4 to 0.9 at 100 K.", "cautions": ["Some of these results are doubtful; see the notes after them."], "at_300_k_w_per_m_k": 0.78, "along_x_y_and_z_at_300_k_w_per_m_k": [0.777, 0.778, 0.785], "by_temperature_w_per_m_k": {"100 K": 0.345, "150 K": 0.52, "200 K": 0.64, "250 K": 0.723, "300 K": 0.78, "400 K": 0.851, "500 K": 0.89, "600 K": 0.914}, "notes_on_the_results": {"cautions": ["In this cell, halving or doubling the Gaussian changes the value at 100 K by 12%."]}}, "notes_on_the_results": {"remarks": ["The cells that count have small voids, as 4% of their volume lies over 2.5 Å from any atom."]}, "run_times": ["r²SCAN+rVV10 relaxation, perturbation theory and Allen–Feldman sums in our DFT code (117 atoms): 1,321 s on 16 vCPUs (AMD EPYC)."]}